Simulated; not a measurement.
{"formula": "CuAs2O4", "space_group": "P4_2/mbc", "property": "the optical frequencies, with the atoms that move in each", "method": {"name": "lattice dynamics at Γ, starting from the crystal as relaxed in LDA", "program": "our DFT code", "run_in": "LDA", "as_run": ["Our DFT code calculated the vibrations at Γ by perturbation theory in LDA, for the relaxed crystal, in its magnetic order and averaged over that order's domains."], "in_general": "The harmonic frequencies at the zone centre of the primitive cell are calculated in the ground state's own method and magnetic order, for a metal or an insulator. They leave out the longitudinal shift, anharmonicity and the rest of the zone, so they can't show that a crystal is stable. Against 15 or more crystals' measurements, r²SCAN's and HSE06's highest frequency was typically 2 or 3% off, more if soft. Our DFT code gives the force constants, or VASP the forces on displaced atoms, from which our own scripts take them. The scripts impose the crystal's symmetry and the acoustic sum rule, and find the modes."}, "notes": ["Our DFT code calculated the vibrations at Γ by perturbation theory in LDA, for the relaxed crystal, in its magnetic order and averaged over that order's domains."], "caution": "Some of these results are doubtful; see the notes after them.", "structure": {"cell": {"a": 8.43, "c": 5.506}, "sites": [["Cu", "4d", 0, 0.5, 0.25], ["As", "8h", 0.159, 0.1979, 0], ["O", "8g", 0.1998, 0.6998, 0.25], ["O", "8h", 0.1256, 0.4053, 0]], "relaxed_in": "LDA", "starting_structure": "a measured one from the Crystallography Open Database"}, "values": {"lowest_optical_vibration_at_Γ_in_cm⁻¹": 5, "highest_vibration_at_Γ_without_the_longitudinal_shift_in_cm⁻¹": 767}, "notes_on_the_results": {"notes": ["Optical vibrations at Γ in cm⁻¹, each with the element that has the largest share of its kinetic energy: 5 (69% O), 28 (71% As), 35 (×2, 59% As), 64 (72% As), 65 (62% As), 66 (×2, 55% As), 71 (61% O), 90 (×2, 45% As), 104 (×2, 83% Cu), 108 (71% As), 109 (×2, 80% O), 130 (75% As), 132 (×2, 53% O), 134 (71% As), 134 (75% As), 155 (50% O), 164 (54% O), 168 (×2, 61% As), 178 (×2, 59% Cu), 185 (55% As), 198 (54% O), 204 (66% As), 211 (51% O), 233 (70% As), 238 (×2, 47% O), 250 (79% As), 258 (×2, 52% O), 266 (×2, 54% As), 283 (66% O), 307 (56% O), 365 (×2, 83% O), 366 (58% O), 392 (×2, 98% O), 394 (66% O), 406 (×2, 45% O), 417 (48% O), 419 (70% O), 437 (55% O), 442 (×2, 75% O), 456 (81% O), 480 (81% O), 491 (×2, 78% O), 494 (86% O), 494 (84% O), 495 (×2, 86% O), 517 (82% O), 523 (75% O), 523 (77% O), 533 (99% O), 553 (100% O), 556 (×2, 92% O), 584 (×2, 89% O), 617 (89% O), 639 (92% O), 677 (×2, 89% O), 728 (91% O), 734 (×2, 90% O), 736 (90% O), 745 (90% O), 767 (90% O). In a polar crystal these are the transverse frequencies.", "The lowest frequency is too near zero to tell whether the crystal would distort, since for such a vibration a real one under 20 cm⁻¹ can't be told from an imaginary one.", "Each element's frequency in cm⁻¹, if one of its atoms moved in every primitive cell, all in step, with the other atoms held, as a root mean square over sites and directions: Cu 249, As 274 and O 465. The root mean square of all the frequencies at Γ, with the three acoustic ones as zero, is 392 cm⁻¹."], "on_the_method": {"caveats": ["The lowest frequency is too near zero to tell whether the crystal would distort, since for such a vibration a real one under 20 cm⁻¹ can't be told from an imaginary one."]}}, "run_times": {"this_calculation": ["Our DFT code, LDA DFPT Γ-point phonons with their ground state (56 atoms, 72 k-points, spin-polarised): 4.1 h on 32 vCPUs (AMD EPYC)."]}}